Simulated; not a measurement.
{"formula": "GeVO4", "space_group": "I4_1md", "property": "lattice thermal conductivity", "of": {"temperature_K": 300}, "method": {"name": "the phonons' Boltzmann equation with three-phonon, four-phonon and isotope scattering but none by spins, and wave-like tunnelling between branches, on forces from r²SCAN+U", "program": "The DFT code, phono3py 4.13 and FourPhonon 1.3, with our own scripts for the force constants", "known_error": "In our test of r²SCAN near 300 K on 44 crystals that are bonded in three dimensions, it lay typically 13% above single crystals' measured values and 50% above polycrystals', and one in ten was off by a factor of 2. None of those was a metal or a magnet, or held hydrogen."}, "notes": ["The crystal is taken as perfectly ordered, and any mixing of its elements on one kind of site, as in a solid solution, would usually lower the conductivity, and greatly if their masses differ widely.", "The conductivity is a mean over directions, for the perfect lattice as it is at 0 K, whether or not that survives to this temperature.", "The force constants were fitted to the forces in 58 randomly displaced supercells, with Born charges found by perturbation theory with PBEsol+U, on the crystal as relaxed in that, with a U of 2.4 eV on V.", "The strongest bonds set the cubic forces' share, which says little of a loosely held atom.", "The carriers' medians are weighted by the heat that each mode carries, and that of the free path needn't be the product of the other two. These medians follow whichever modes still carry the heat, so more scattering can raise them.", "Branches are counted from the lowest at each wavevector.", "The phonons' mesh has 686 wavevectors, and a listed mode's share of the heat is that of all its equivalent wavevectors together. The modes nearest Γ also stand for the longer waves that the mesh misses, so their shares, and those of the lowest frequencies, depend on the mesh.", "Tunnelling between branches is in the conductivity, and is left out of the shares of the heat and of the medians.", "The grains' walls are taken to scatter every phonon. The values by axis within one grain have the bulk crystal's tunnelling.", "An element's sites are numbered in the order in which the structure lists them.", "The heat capacity and the diffusivity too are the vibrations' alone.", "Wavevectors q are in the reciprocal axes of the conventional cell.", "The remaining notes are on the crystal's structure and ground state.", "r²SCAN+U can choose the wrong magnetic order, or give one to a crystal that really has none.", "A U can give moments to a compound with one d electron that really has none, as it does the metal SrVO₃, and VO₂, whose ions really pair."], "structure": {"cell": {"a": 6.237, "c": 5.897}, "sites": [["Ge", "4a", 0, 0, 0], ["V", "4a", 0, 0, 0.4977], ["O", "8b", 0, 0.1944, 0.2452], ["O", "8b", 0, 0.1993, 0.7611]], "relaxed_in": "r²SCAN+U (U = 1 eV on V)", "starting_structure": "a calculated one from the Alexandria database"}, "values": {"conductivity_W_per_m_K": 19, "conductivity_by_axis_W_per_m_K": {"a": 17, "b": 17, "c": 22}, "isotopically_pure_conductivity_W_per_m_K": 19, "conductivity_in_100_nm_grains_W_per_m_K": 11, "conductivity_by_axis_within_one_100_nm_grain_W_per_m_K": {"a": 9.9, "b": 9.9, "c": 14}, "frequency_below_which_heat_is_carried_in_100_nm_grains_cm-1": {"50%": 155, "90%": 337}, "percent_of_heat_by_the_lowest_three_branches_in_100_nm_grains": 55, "lattice_thermal_diffusivity_mm2_per_s": 6.2, "isochoric_heat_capacity_MJ_per_m3_K": 3.05, "heat_carriers": {"median_free_path_nm": 49, "median_speed_km_per_s": 4.5, "median_lifetime_ps": 9.7, "percent_of_heat_capacity_that_carries_half_the_heat": 0.82}, "frequency_below_which_heat_is_carried_cm-1": {"50%": 105, "90%": 276}, "percent_of_heat_by_frequency_cm-1": {"0 to 50": 18, "50 to 100": 28, "100 to 150": 21, "150 to 200": 8, "200 to 250": 12, "250 to 300": 4, "300 to 350": 3, "350 to 400": 3, "over 400": 3}, "percent_of_heat_by_branch": {"1": 32, "2": 22, "3": 18, "4": 2, "5": 4, "6": 4, "7 to 36": 18}, "modes_that_carry_the_most_heat": [{"branch": 1, "at": "q = (1/7, 0, 0)", "equivalent_wavevectors": 4, "frequency_cm-1": 28, "speed_km_per_s": 3.5, "lifetime_ps": 310, "percent_of_heat": 8.0}, {"branch": 2, "at": "q = (1/7, 0, 0)", "equivalent_wavevectors": 4, "frequency_cm-1": 41, "speed_km_per_s": 5.1, "lifetime_ps": 96, "percent_of_heat": 5.2}, {"branch": 1, "at": "q = (1/7, 0, 1/7)", "equivalent_wavevectors": 8, "frequency_cm-1": 50, "speed_km_per_s": 4.6, "lifetime_ps": 61, "percent_of_heat": 4.7}, {"branch": 3, "at": "q = (1/7, 0, 1/7)", "equivalent_wavevectors": 8, "frequency_cm-1": 105, "speed_km_per_s": 9.0, "lifetime_ps": 13, "percent_of_heat": 3.7}, {"branch": 3, "at": "q = (0, 0, 1/7)", "equivalent_wavevectors": 2, "frequency_cm-1": 78, "speed_km_per_s": 9.6, "lifetime_ps": 26, "percent_of_heat": 2.7}, {"branch": 1, "at": "q = (0, 0, 1/7)", "equivalent_wavevectors": 2, "frequency_cm-1": 43, "speed_km_per_s": 5.1, "lifetime_ps": 87, "percent_of_heat": 2.5}, {"branch": 2, "at": "q = (0, 0, 1/7)", "equivalent_wavevectors": 2, "frequency_cm-1": 43, "speed_km_per_s": 5.1, "lifetime_ps": 87, "percent_of_heat": 2.5}, {"branch": 3, "at": "q = (1/7, 1/7, 1/7)", "equivalent_wavevectors": 8, "frequency_cm-1": 119, "speed_km_per_s": 8.6, "lifetime_ps": 10, "percent_of_heat": 2.3}], "heat_capacity_weighted_anharmonic_linewidth_percent_of_frequency": 1.5, "cubic_forces_at_classical_thermal_displacements_percent_of_harmonic": 12, "four_phonon_percent_of_heat_carrying_phonons_scattering": 4, "tunnelling_percent_of_conductivity": 3}, "ground_state": {"method": "r²SCAN+U", "program": "dft", "energy_above_hull_meV_per_atom": 0, "magnetic_order": "antiferromagnetic"}, "notes_on_the_results": {"notes": ["The forces are those of the antiferromagnetic state that was calculated, at 0 K. Its spins or orbitals then have less symmetry than the crystal, so the fit averages the force constants over their domains, and misses the harmonic forces by 1.1%. Heat that the spins carry is left out, and so is their scattering of phonons. That scattering would lower the lattice's part, above all where the spins are disordered. In our test at 300 K, MnF₂, MnO and MnTe, and NiO and Fe₂O₃ with a U, came out at 0.7 to 1.4 times their measured conductivities, but Cr₂O₃ at 3.4 times.", "The conductivity would be 4% higher without four-phonon scattering, and 1% higher in the relaxation-time approximation.", "Our own correction for the longest sound waves, which phono3py's mesh samples poorly, gives 15% of the conductivity.", "Tunnelling isn't calculated again for the mean values without four-phonon scattering, with one isotope of each element and in grains, but is held at 0.65 W/(m K).", "By the fitted force constants, the lowest optical mode at Γ is 172 cm⁻¹, moving the atoms mostly perpendicular to c, with 100% of its kinetic energy on O (50% on O2 and 50% on O1); and the lowest mode of the waves that double the cell, at the zone-boundary point q = (0, 0, 1), is 114 cm⁻¹, moving the atoms mostly perpendicular to c, with 47% of its kinetic energy on Ge, 43% on V and 11% on O.", "A separate calculation of its harmonic spectrum, by frozen waves, found no imaginary mode at its own wavevectors."]}, "run_times": {"this_property": ["Drawing of randomly displaced supercells: 3 s on 4 vCPUs (AMD EPYC).", "r²SCAN+U single point, 62 runs (spin-polarised): from 26 s (72 atoms, 2×2×2 k-mesh) to 3.7 min (120 atoms, 2×2×2 k-mesh) on 16 vCPUs, summing to 76 min.", "PBEsol+U single point, 4 runs (24 atoms, spin-polarised): from 15 s (30 k-points, light settings) to 24 s (48 k-points) on 4 vCPUs (AMD EPYC), summing to 75 s.", "PBEsol+U single point (24 atoms, 192 k-points, spin-polarised): 21 s on 16 vCPUs (AMD EPYC).", "PBEsol+U search for the lowest filling of the orbitals, 2 runs (24 atoms, 16 k-points, spin-polarised, light settings): 9 to 27 s each on 4 vCPUs (AMD EPYC).", "PBEsol+U relaxation (24 atoms, 48 k-points, spin-polarised, 6 steps): 23 s on 16 vCPUs (AMD EPYC).", "PBEsol+U single point with band energies, 2 runs (24 atoms, 192 k-points, spin-polarised): 25 s (bands at 41 k-points) and 42 s (bands at 87 k-points) on 16 vCPUs (AMD EPYC).", "PBEsol+U DFPT permittivity and Born charges with their ground state (24 atoms, 96 k-points, 384-point k-mesh for the field's response in a reduced basis, spin-polarised): 9.9 min on 16 vCPUs (AMD EPYC).", "phono3py and FourPhonon, phonon Boltzmann transport with three-phonon scattering and randomly sampled four-phonon processes, after a fit of force constants to given forces (12 atoms, 686 three-phonon q-points): 3.0 min on 16 vCPUs (AMD EPYC).", "Together these used 24 vCPU-hours."]}}